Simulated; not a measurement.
{"series": "on AlN(10-10), with one NH₂ on each top Al and one H on each top N: first a precursor of Al binds at N–H and loses Me as CH₄; and in this step N₂H₄ replaces the grafted group's Me with NHNH₂, releasing CH₄", "what_changes": "the rest of the precursor", "about": "These values are gathered from the members' own records, and the series may have further members that aren't given here. A pair of members is compared in the methods that have both. The methods disagree on it if two put it in opposite orders, each by more than any stated margin, and it's otherwise too close to tell if one is within that margin. Signs are counted likewise. A percentage is null where the mean size is within the margin. Agreement between methods doesn't show that they're right.", "quantities": [{"quantity": "the largest rise on the whole way from the reactants to the products, any desorption included, in eV"}, {"quantity": "the adsorption energy, in eV", "methods_and_checks": ["Plane-wave PAW DFT on slabs in the DFT code, with no zero-point terms. A learned potential proposed the structures, r²SCAN+rVV10 converged them, and any other method is a single point on those. This sort of step missed our check against measurements. Against 4 measured apparent activation energies, of silanes with silica's OH and of water with Al–CH₃, with zero-point terms added, r²SCAN+rVV10 was off by 0.27 eV on average (31% of their mean size), and too low in 2. On the same structures the error was 0.26 eV (30%) in HSE06-D3(BJ), 0.28 eV (33%) in rev-vdW-DF2, 0.48 eV (56%) in RPBE. Of 5 differences over 0.3 eV between those cases, r²SCAN+rVV10 had the right sign in 3, and was off by 0.45 eV (55%) on average. One reference was measured in supercritical CO₂, and one is our slope through two measured rates. No barrier of a metal precursor, or on a nitride, was checked. As a rough test of energies, one molecule's ligand exchanges in r²SCAN+rVV10 released this share of a whole cycle's measured heat, which includes the film's condensation: 72% for Al₂O₃. RPBE has no dispersion term, so can put a state that dispersion binds, as it does a large adsorbed molecule, far too high. The methods' agreement is therefore also counted without it."], "members": [{"member": "AlMe₂(OiPr) monomer", "note": "Its own record lists a doubt.", "r²SCAN+rVV10": -0.58, "HSE06-D3(BJ)": -0.57, "rev-vdW-DF2": -0.52, "RPBE": 0.04, "ωB97M-V": -0.56}, {"member": "AlMe₃ monomer", "note": "Its own record lists a doubt.", "r²SCAN+rVV10": -0.56, "HSE06-D3(BJ)": -0.52, "rev-vdW-DF2": -0.46, "RPBE": 0.17, "ωB97M-V": -0.52}], "agreement": {"margin": 0.03, "all methods but RPBE": {"on_each_member's_sign": {"agree": 2, "disagree": 0}, "on_each_pair's_order": {"agree": 0, "disagree": 0, "too_close_to_tell": 1}}, "all methods": {"on_each_member's_sign": {"agree": 0, "disagree": 2}, "on_each_pair's_order": {"agree": 0, "disagree": 0, "too_close_to_tell": 1}}, "HSE06-D3(BJ) against r²SCAN+rVV10": {"on_each_member's_sign": {"agree": 2, "disagree": 0}, "on_each_pair's_order": {"agree": 0, "disagree": 0, "too_close_to_tell": 1}, "mean_difference": 0.025, "mean_absolute_difference_as_percent_of_the_mean_size": 4.4, "mean_absolute_difference_in_changes_between_members_as_percent_of_their_mean_size": null}, "rev-vdW-DF2 against r²SCAN+rVV10": {"on_each_member's_sign": {"agree": 2, "disagree": 0}, "on_each_pair's_order": {"agree": 0, "disagree": 0, "too_close_to_tell": 1}, "mean_difference": 0.08, "mean_absolute_difference_as_percent_of_the_mean_size": 14.0, "mean_absolute_difference_in_changes_between_members_as_percent_of_their_mean_size": null}, "ωB97M-V against r²SCAN+rVV10": {"on_each_member's_sign": {"agree": 2, "disagree": 0}, "on_each_pair's_order": {"agree": 0, "disagree": 0, "too_close_to_tell": 1}, "mean_difference": 0.03, "mean_absolute_difference_as_percent_of_the_mean_size": 5.3, "mean_absolute_difference_in_changes_between_members_as_percent_of_their_mean_size": null}, "RPBE against r²SCAN+rVV10": {"on_each_member's_sign": {"agree": 0, "disagree": 2}, "on_each_pair's_order": {"agree": 0, "disagree": 0, "too_close_to_tell": 1}, "mean_difference": 0.675, "mean_absolute_difference_as_percent_of_the_mean_size": 118.4, "mean_absolute_difference_in_changes_between_members_as_percent_of_their_mean_size": null}}}, {"quantity": "the reaction energy, in eV", "methods_and_checks": ["Plane-wave PAW DFT on slabs in the DFT code, with no zero-point terms. A learned potential proposed the structures, r²SCAN+rVV10 converged them, and any other method is a single point on those. This sort of step missed our check against measurements. Against 4 measured apparent activation energies, of silanes with silica's OH and of water with Al–CH₃, with zero-point terms added, r²SCAN+rVV10 was off by 0.27 eV on average (31% of their mean size), and too low in 2. On the same structures the error was 0.26 eV (30%) in HSE06-D3(BJ), 0.28 eV (33%) in rev-vdW-DF2, 0.48 eV (56%) in RPBE. Of 5 differences over 0.3 eV between those cases, r²SCAN+rVV10 had the right sign in 3, and was off by 0.45 eV (55%) on average. One reference was measured in supercritical CO₂, and one is our slope through two measured rates. No barrier of a metal precursor, or on a nitride, was checked. As a rough test of energies, one molecule's ligand exchanges in r²SCAN+rVV10 released this share of a whole cycle's measured heat, which includes the film's condensation: 72% for Al₂O₃. RPBE has no dispersion term, so can put a state that dispersion binds, as it does a large adsorbed molecule, far too high. The methods' agreement is therefore also counted without it."], "members": [{"member": "AlMe₂(OiPr) monomer", "note": "Its own record lists a doubt.", "r²SCAN+rVV10": -1.17, "HSE06-D3(BJ)": -1.08, "rev-vdW-DF2": -1.11, "RPBE": -0.95, "ωB97M-V": -1.09}, {"member": "AlMe₃ monomer", "note": "Its own record lists a doubt.", "r²SCAN+rVV10": -1.2, "HSE06-D3(BJ)": -1.11, "rev-vdW-DF2": -1.15, "RPBE": -0.96, "ωB97M-V": -1.14}], "agreement": {"margin": 0.03, "all methods but RPBE": {"on_each_member's_sign": {"agree": 2, "disagree": 0}, "on_each_pair's_order": {"agree": 0, "disagree": 0, "too_close_to_tell": 1}}, "all methods": {"on_each_member's_sign": {"agree": 2, "disagree": 0}, "on_each_pair's_order": {"agree": 0, "disagree": 0, "too_close_to_tell": 1}}, "HSE06-D3(BJ) against r²SCAN+rVV10": {"on_each_member's_sign": {"agree": 2, "disagree": 0}, "on_each_pair's_order": {"agree": 0, "disagree": 0, "too_close_to_tell": 1}, "mean_difference": 0.09, "mean_absolute_difference_as_percent_of_the_mean_size": 7.6, "mean_absolute_difference_in_changes_between_members_as_percent_of_their_mean_size": 0.0}, "rev-vdW-DF2 against r²SCAN+rVV10": {"on_each_member's_sign": {"agree": 2, "disagree": 0}, "on_each_pair's_order": {"agree": 0, "disagree": 0, "too_close_to_tell": 1}, "mean_difference": 0.055, "mean_absolute_difference_as_percent_of_the_mean_size": 4.6, "mean_absolute_difference_in_changes_between_members_as_percent_of_their_mean_size": 33.3}, "ωB97M-V against r²SCAN+rVV10": {"on_each_member's_sign": {"agree": 2, "disagree": 0}, "on_each_pair's_order": {"agree": 0, "disagree": 0, "too_close_to_tell": 1}, "mean_difference": 0.07, "mean_absolute_difference_as_percent_of_the_mean_size": 5.9, "mean_absolute_difference_in_changes_between_members_as_percent_of_their_mean_size": 66.7}, "RPBE against r²SCAN+rVV10": {"on_each_member's_sign": {"agree": 2, "disagree": 0}, "on_each_pair's_order": {"agree": 0, "disagree": 0, "too_close_to_tell": 1}, "mean_difference": 0.23, "mean_absolute_difference_as_percent_of_the_mean_size": 19.4, "mean_absolute_difference_in_changes_between_members_as_percent_of_their_mean_size": 66.7}}}]}